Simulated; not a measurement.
{"formula": "CdO", "space_group": "Fm-3m", "property": "the formation energy and the cohesive energy", "method": {"name": "the RPA on formation and cohesion, starting from the crystal as relaxed in r²SCAN", "program": "VASP 6.6.1", "as_run": ["VASP calculated the energy by the RPA, with exact exchange, on r²SCAN's orbitals, for the structure that r²SCAN relaxed, and moved no atom."], "by_quantity": ["formation energy, cohesive energy: RPA"], "in_general": "Exact exchange plus correlation in the random-phase approximation (RPA), on r²SCAN's orbitals, for the relaxed crystal, its elements and most free atoms, without vibrations. It takes metals and magnets. In our tests it missed 41 measured formation enthalpies by 0.05 eV per atom on average, and r²SCAN by 0.07. Twelve light insulators' cohesive energies were 0.1 to 0.4 eV per atom below the measurements in Goldzak et al. (2022). VASP gives the exchange and correlation energies. In a second check, our DFT code repeats them for the crystal and most elements, but no free atom. Our own scripts combine and extrapolate runs with several cutoffs, k-meshes, boxes and frozen cores.", "caveats": ["In our tests the RPA bound most nonmagnetic oxides and fluorides too weakly, usually by under 0.1 eV per atom, and at worst by about 0.2.", "The error is judged from the changes with the k-mesh and from tests against a second program. The cohesive energy's error also has an allowance for the free atoms, which is largest, and partly a guess, for an open d shell. Both errors leave out the RPA's own error.", "The RPA's orbitals, r²SCAN's and not PBEsol's, were chosen here partly because they matched measured energies and volumes slightly better, in tests that may have included this crystal."]}, "notes": ["VASP calculated the energy by the RPA, with exact exchange, on r²SCAN's orbitals, for the structure that r²SCAN relaxed, and moved no atom.", "The error is judged from the changes with the k-mesh and from tests against a second program. The cohesive energy's error also has an allowance for the free atoms, which is largest, and partly a guess, for an open d shell. Both errors leave out the RPA's own error. Between two forms of one formula the elements cancel, which usually leaves an error of 0.01 to 0.025 eV per atom. The calculations went as far as 216 k-points for CdO."], "structure": {"cell": {"a": 4.706}, "sites": [["Cd", "4a", 0, 0, 0], ["O", "4b", 0.5, 0.5, 0.5]], "relaxed_in": "r²SCAN", "starting_structure": "a measured one from the Crystallography Open Database"}, "values": {"formation_energy_by_the_RPA_in_eV_per_atom": -1.26, "cohesive_energy_by_the_RPA_in_eV_per_atom": 2.99}, "notes_on_the_results": {"notes": ["Formation energy by the RPA: −1.26 ± 0.03 eV per atom, from hcp Cd (space group P6_3/mmc) and O₂ molecules, whose energies were found beforehand. Solid Cd is as r²SCAN+rVV10 relaxed it.", "r²SCAN itself gives a formation energy of −1.257 eV per atom. In our tests the RPA bound most nonmagnetic oxides and fluorides too weakly, usually by under 0.1 eV per atom, and at worst by about 0.2.", "Cohesive energy by the RPA: 2.99 ± 0.07 eV per atom, from free atoms, without zero-point motion. For comparison, it gives 1.01 for hcp Cd and 2.46 for O₂ molecules, in eV per atom.", "r²SCAN itself gives a cohesive energy of 3.21 eV per atom. On the same structure as the RPA, exact exchange alone gives 1.2 eV per atom."], "on_the_method": {"uncertainty_of_the_calculation": {"formation energy": "0.03 eV per atom", "cohesive energy": "0.07 eV per atom"}}}, "run_times": {"this_calculation": ["Choice of k-meshes: 1 s on 4 vCPUs (AMD EPYC).", "VASP, r²SCAN ground state (2 atoms, 18×18×18 k-mesh): 44 s on 16 vCPUs (AMD EPYC).", "VASP, RPA@r²SCAN total energy with its ground state (2 atoms, 32 k-points, 540 eV cutoff, all bands, 360 eV response cutoff): 2.4 min on 16 vCPUs (AMD EPYC).", "VASP, RPA@r²SCAN total energy at reduced cutoffs with its ground state, 3 runs (2 atoms, 400 eV cutoff, bands to 220 eV, 150 eV response cutoff): from 33 s (32 k-points) to 2.3 min (6×6×6 k-mesh) on 16 vCPUs (AMD EPYC), summing to 4.0 min.", "Together these used 1.9 vCPU-hours."]}}